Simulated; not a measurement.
{"formula": "C18H14N2", "space_group": "P2_1", "property": "Bader charges", "method": {"name": "r²SCAN+rVV10, with Bader's analysis of the density", "program": "our DFT code", "known_error": "In our tests on over 100 crystals, our DFT code's and VASP's mean charges of an element differed by 0.01 e in the median, and by about 0.3 e at most, in perchlorates, where our DFT code's match a calculation with all the electrons."}, "notes": ["Sites are numbered by element in the order of the structure's list, and are given only where an element's atoms differ by 0.05 e or more.", "A Bader charge is not an oxidation state: in a salt it's usually smaller, and in an alloy it also counts how the atoms share the space.", "Our own script averages the atoms' charges, and gives any maximum of the density on a bond between two like atoms of a non-metal or metalloid to those atoms.", "The remaining notes are on the crystal's structure and ground state.", "In a crystal of molecules, the gap in r²SCAN+rVV10 was typically 35 to 45% narrower than by G₀W₀ in our tests."], "values": {"mean_charges_e": {"C": 0.08, "H": 0.08, "N": -1.3}, "charges_of_unlike_sites_e": {"C1": 0.56, "C2": -0.05, "C3": 0.02, "C4": -0.03, "C5": -0.05, "C6": 0.53, "C7": 0.0, "C8": -0.03, "C9": -0.05, "C10": -0.05, "C11": -0.01, "C12": 0.4, "C13": -0.05, "C14": -0.05, "C15": 0.4, "C16": -0.03, "C17": -0.05, "C18": -0.04, "H1": 0.07, "H2": 0.06, "H3": 0.06, "H4": 0.08, "H5": 0.04, "H6": 0.06, "H7": 0.05, "H8": 0.07, "H9": 0.03, "H10": 0.06, "H11": 0.43, "H12": 0.07, "H13": 0.03, "H14": 0.06}, "mean_basin_volumes_Å3": {"C": 10.3, "H": 6.1, "N": 14.6}}, "structure": {"cell": {"a": 7.58, "b": 5.622, "c": 14.154, "beta": 94.07}, "sites": [["C", "2a", 0.0738, 0, 0.1725], ["C", "2a", 0.1071, 0.1385, 0.0943], ["C", "2a", 0.146, 0.1178, 0.624], ["C", "2a", 0.19, 0.1963, 0.4513], ["C", "2a", 0.1962, 0.3523, 0.1108], ["C", "2a", 0.203, 0.2716, 0.2782], ["C", "2a", 0.2174, 0.2607, 0.5456], ["C", "2a", 0.2436, 0.3407, 0.3778], ["C", "2a", 0.2401, -0.007, 0.7914], ["C", "2a", 0.245, 0.4196, 0.203], ["C", "2a", 0.2473, 0.1559, 0.7179], ["C", "2a", 0.3069, 0.474, 0.5685], ["C", "2a", 0.3194, 0.0399, 0.8811], ["C", "2a", 0.3239, 0.559, 0.4026], ["C", "2a", 0.3403, 0.3692, 0.735], ["C", "2a", 0.3551, 0.6247, 0.4964], ["C", "2a", 0.4106, 0.2523, 0.8974], ["C", "2a", 0.4231, 0.4159, 0.8246], ["H", "2a", 0.0055, 0.8306, 0.1631], ["H", "2a", 0.0087, 0.1737, 0.6315], ["H", "2a", 0.0661, 0.0798, 0.0232], ["H", "2a", 0.1219, 0.0311, 0.4332], ["H", "2a", 0.1388, 0.9288, 0.6059], ["H", "2a", 0.1678, 0.8284, 0.7782], ["H", "2a", 0.2279, 0.466, 0.0524], ["H", "2a", 0.3143, 0.5859, 0.216], ["H", "2a", 0.3085, 0.9114, 0.9374], ["H", "2a", 0.3614, 0.6825, 0.3488], ["H", "2a", 0.4253, 0.6782, 0.6749], ["H", "2a", 0.4195, 0.7922, 0.5144], ["H", "2a", 0.4735, 0.2907, 0.9669], ["H", "2a", 0.4962, 0.5804, 0.8365], ["N", "2a", 0.1198, 0.062, 0.2617], ["N", "2a", 0.3484, 0.5331, 0.6622]], "relaxed_in": "r²SCAN+rVV10", "starting_structure": "a measured one from the Crystallography Open Database"}, "ground_state": {"method": "r²SCAN+rVV10", "program": "our DFT code", "energy_above_hull_meV_per_atom": 159, "magnetic_order": "none"}, "run_times": {"this_property": ["Our DFT code, r²SCAN+rVV10 single point with Bader charges (68 atoms, 64 k-points): 37 s on 16 vCPUs (Intel Xeon)."]}}